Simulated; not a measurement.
{"formula": "Li(H2SeO3)(HSeO3)", "space_group": "Pc", "property": "the band gap in LAK, TASK, mTASK or HLE17, semilocal stand-ins for a hybrid", "method": {"name": "a meta-GGA made for gaps, starting from the crystal as relaxed in r²SCAN", "program": "VASP 6.6.1", "settings": {"functional": "TASK"}, "run_in": "TASK", "in_general": "Each meta-GGA is self-consistent on the ground state's structure and magnetic order, without spin–orbit coupling. Against measured gaps, our mean signed errors for s–p semiconductors and for insulators over 4.5 eV were: TASK +0.1 and −0.5 eV, mTASK +0.4 and +0.5, LAK −0.2 and −2.4, HLE17 −0.3 and −1.7, and r²SCAN −0.6 and −2.5. All were low for oxides with empty d shells, and TASK averaged −0.7 in oxides and fluorides. VASP gives the levels, and our own scripts find the band edges. Any check in GPAW calls Libxc through a wrapper of our own for LAK and HLE17, and makes some of its PAW files afresh."}, "values": {"band_gap_in_TASK_in_eV": 5.51, "excess_of_the_least_direct_gap_over_the_band_gap_in_TASK_in_eV": 0.09}, "structure": {"cell": {"a": 5.46, "b": 7.935, "c": 7.137, "beta": 122.91}, "sites": [["Li", "2a", 0, 0.2395, 0], ["H", "2a", 0.0072, 0.392, 0.6063], ["H", "2a", 0.4996, 0.2269, 0.5605], ["H", "2a", 0.9039, 0.1485, 0.3317], ["Se", "2a", 0.33, 0.1008, 0.7752], ["Se", "2a", 0.6149, 0.3935, 0.2282], ["O", "2a", 0.0764, 0.0247, 0.5226], ["O", "2a", 0.171, 0.2724, 0.8038], ["O", "2a", 0.4164, 0.2904, 0.3009], ["O", "2a", 0.5792, 0.2045, 0.7204], ["O", "2a", 0.8094, 0.2291, 0.1973], ["O", "2a", 0.9015, 0.4801, 0.4811]], "relaxed_in": "r²SCAN", "starting_structure": "a measured one, of the deuterated compound, from the Crystallography Open Database"}, "notes_on_the_results": {"notes": ["Band gap in TASK, by VASP, on the structure that r²SCAN gave: 5.51 eV, indirect, from the zone-boundary point k = (0.5, 0, 0) to the zone-boundary point k = (0.5, 0.5, 0). The least direct gap is 5.60 eV, at a point near k = (0.49, 0.4, 0). Here k is in the reciprocal axes of the conventional cell.", "Band gap in r²SCAN itself, by our DFT code in the ground state: 4.80 eV, indirect, from the zone-boundary point k = (0.5, 0, 0) to the zone-boundary point k = (0.5, 0.5, 0)."]}, "run_times": {"this_calculation": ["VASP, TASK ground state and band-edge search (24 atoms, 40 k-points): 7.2 min on 16 vCPUs (AMD EPYC)."]}}